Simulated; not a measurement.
{"formula": "Ti", "space_group": "P6_3/mmc", "property": "relaxed structure and ground state", "method": {"name": "vdW-DF2", "program": "VASP 6.6.1", "in_general": "The crystal is relaxed with density functional theory in VASP, a plane-wave PAW code, using vdW-DF2, a nonlocal van der Waals functional, with spin. DFT starts from a learned potential's guess (PET-MAD or PET-OMat) where that lies near the starting structure, and from the starting structure too where the guess goes far. A few collinear magnetic orders are tried wherever a moment survives, and the relaxation keeps the starting symmetry unless such an order lowers it. All this is at 0 K, for perfectly ordered crystals, without zero-point energy, spin–orbit coupling or a Hubbard U. VASP gives the energies, forces and stresses, and our own optimiser moves the atoms and the cell, with the stress corrected for the finite cutoff."}, "values": {"volume_Å3_per_atom": 17.97, "density_g_per_cm3": 4.42, "formation_energy_eV_per_atom": 0.0, "band_gap_eV": 0.0, "magnetic_order": "none"}, "structure": {"cell": {"a": 2.97, "c": 4.704}, "sites": [["Ti", "2c", "1/3", "2/3", 0.25]], "relaxed_in": "vdW-DF2", "starting_structure": "a measured one from the Crystallography Open Database", "before_relaxation": {"space_group": "P6_3/mmc", "cell": {"a": 2.95, "c": 4.686}, "sites": [["Ti", "2c", "1/3", "2/3", 0.25]]}}, "measured": ["Measured at an unlisted temperature: a = 2.950 Å and c = 4.686 Å (Acta Geologica Sinica 87, 1275, 2013; COD 9017383). The relaxed volume is 1.8% larger."], "notes_on_the_results": {"notes": ["Relaxed Ti: space group P6_3/mmc, 2 atoms in the primitive cell, 17.97 Å³ per atom, 4.42 g/cm³", "Neighbours: Ti has 12 Ti (6 at 2.91 and 6 at 2.97 Å) [anticuboctahedron].", "Formation energy: 0.000 eV per atom, from hcp Ti (space group P6_3/mmc).", "Magnetism: no moments. No lower state came from starting with parallel or opposed spins.", "Band gap (vdW-DF2): none, so it is a metal. The density of states at the Fermi level, averaged over about 0.1 eV, is 1.05 per eV per atom."]}, "run_times": {"this_calculation": ["VASP, vdW-DF2 single point, 7 runs (light settings): from 15 s (2 atoms, 1,568 k-points) to 78 s (4 atoms, 784 k-points, spin-polarised) on 16 vCPUs (AMD EPYC), summing to 4.0 min.", "The learned potential PET-OMat, finite-difference Hessian to precondition DFT's relaxation, 2 runs (2 atoms): 8 s each on 4 vCPUs (Intel Xeon).", "VASP, vdW-DF2 relaxation, 2 runs (2 atoms): 68 s (1,521 k-points, 4 steps) and 1.9 min (3,888 k-points, 3 steps) on 16 vCPUs (AMD EPYC).", "VASP, vdW-DF2 single point with band energies (2 atoms, 1,521 k-points, bands at 232 k-points): 33 s on 16 vCPUs (AMD EPYC).", "Together these used 2.0 vCPU-hours."]}}